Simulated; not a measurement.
{"property": "migration barrier of a dopant or an impurity", "host": "Rh", "host_structure": "fcc", "guest": "Mn", "defect": "Mn on a site of Rh, paired with a vacancy of Rh", "definition": "The highest point of the lowest path that was found on which the guest can travel without end in at least one direction, counted from the defect's lowest form (a form is a relaxed local minimum). As for diffusion in equilibrium, the path needn't pass through that form, though a guest that starts there has to get out of it first. Only paths on which the vacancy stays within 3.9 Å of the guest's site count, so the path has any way that the vacancy needs round the guest as well as their exchange. It leaves out the energy to form the vacancy.", "method": "Plane-wave PAW DFT in our DFT code, on the host's r²SCAN lattice, with the supercell fixed and all atoms free. Forms were relaxed from many starts and joined by climbing-image elastic bands, in r²SCAN at 420 eV, in 108 sites with 2×2×2 k-points. In all it took 8 relaxations and 9 bands in r²SCAN. r²SCAN's barrier is from single points on the deciding structures, at 520 eV with 4×4×4 k-points. The moments were free, from one start in which none was reversed. There is no zero-point, thermal, spin–orbit or added dispersion term.", "known_errors": "r²SCAN missed 10 measured activation energies of solutes in Cu and Al by 0.23 eV on average (at worst 0.56 too low). No other host was checked. The search can miss a lower form or path. A second one, with other random starts and twice the effort, moved 3 of 97 barriers by over 0.1 eV. VASP, on the same structures, came within 0.02 eV of 18 r²SCAN barriers of closed-shell defects in hosts with a gap, on average, and 0.11 at worst.", "migration_barrier_eV": {"r2SCAN": 1.79}, "r2SCAN_barrier_is_for_travel": "in all three dimensions", "highest_hop_in_which_the_guest_moves": {"top_over_the_lowest_form_eV": {"r2SCAN": 0.96}, "top_over_its_own_lower_end_in_r2SCAN_as_relaxed_eV": 0.95}, "diffusion_by_thermal_vacancies": {"about": "The activation energy is the formation energy, less the binding (positive if they attract), plus the migration barrier, all in r²SCAN.", "r2SCAN_vacancy_formation_eV": 1.81, "r2SCAN_binding_of_the_lowest_pair_eV": 0.0, "r2SCAN_activation_energy_eV": 3.6}, "directions": {"about": "These are r²SCAN's as relaxed, and those by extent count from form A. Directions and planes are in the conventional cell, and stand for their equivalents, which together may span more dimensions than one path does. All but the lowest had a lighter search, and so are upper bounds.", "r2SCAN_barriers_by_extent_of_travel_eV": {"in all three dimensions": 1.69}}, "path": {"about": "Structures and energies here are r²SCAN's as relaxed, before the final single points, and energies count from form A. A letter stands for all of a form's copies by symmetry, and a hop may be taken either way. Up to five of the lowest forms are listed, with those on the path. Other atoms than those named may lie well off their sites.", "forms": {"A": {"r2SCAN_energy_eV": 0.0, "is": "Mn on a site of Rh, with a site of Rh empty 2.7 Å from its own. Nearest to the guest are 11 Rh at 2.64 to 2.76 Å."}, "B": {"r2SCAN_energy_eV": 0.07, "is": "Mn on a site of Rh, with a site of Rh empty 3.8 Å from its own. Nearest to the guest are 12 Rh at 2.67 to 2.69 Å."}}, "hops": [{"hop": 1, "between": ["A", "A"], "largest_moves": "Rh by 2.6 Å", "r2SCAN_energies_along_it_eV": [0.0, 0.38, 1.33, 1.69, 1.46, 0.85, 0.25, 0.0], "is_the_highest": true}, {"hop": 2, "between": ["A", "A"], "largest_moves": "Mn by 2.5 Å", "r2SCAN_energies_along_it_eV": [0.0, 0.26, 0.78, 0.95, 0.75, 0.29, 0.0]}], "a_sequence_of_hops_that_repeats": [1, 2], "at_the_highest_saddle": "Nearest to the guest are 11 Rh at 2.41 to 2.82 Å."}, "r2SCAN_as_relaxed_by_sites_in_the_supercell_eV": {"108": 1.69}, "structures": {"about": "The cells are the host's r²SCAN ones. The atoms are those within 4.5 Å of the guest, in Å from it, as r²SCAN relaxed them. The saddle needn't lie beside the lowest form.", "space_group": "Fm-3m (225)", "conventional_cell_ang": [[3.8, 0.0, 0.0], [0.0, 3.8, 0.0], [0.0, 0.0, 3.8]], "supercell_ang": [[0.0, 0.0, 11.4], [11.4, 0.0, 0.0], [0.0, 11.4, 0.0]], "lowest_form": ["Mn 0.00 0.00 0.00", "Rh 1.84 -0.03 1.89", "Rh -0.03 1.84 1.89", "Rh 1.84 -0.04 -1.89", "Rh -0.04 1.84 -1.89", "Rh -1.94 1.84 0.00", "Rh 1.84 -1.94 0.00", "Rh -1.95 -0.06 1.89", "Rh -0.06 -1.95 1.89", "Rh -1.95 -0.06 -1.89", "Rh -0.06 -1.95 -1.89", "Rh -1.95 -1.95 0.00", "Rh -0.03 3.70 0.00", "Rh 3.70 -0.03 0.00", "Rh -0.06 -0.06 3.79", "Rh -0.06 -0.06 -3.79", "Rh -0.06 -3.85 0.00", "Rh -3.85 -0.06 0.00"], "highest_saddle": ["Mn 0.00 0.00 0.00", "Rh 0.96 1.99 0.96", "Rh -1.87 -1.76 0.05", "Rh 0.05 -1.76 -1.87", "Rh -1.85 0.15 -1.85", "Rh 0.04 -1.75 1.96", "Rh 1.96 -1.75 0.04", "Rh -1.82 0.17 1.96", "Rh 1.96 0.17 -1.82", "Rh -1.76 2.05 0.10", "Rh 0.10 2.05 -1.76", "Rh 2.00 0.03 2.00", "Rh 0.05 -3.64 0.05", "Rh -3.73 0.17 0.05", "Rh 0.05 0.17 -3.73", "Rh 0.04 0.17 3.82", "Rh 3.82 0.17 0.04", "Rh 0.01 4.08 0.01", "Rh -1.86 -3.64 -1.86"]}, "warnings_in_any_run_including_those_set_aside": {"cutoff_below_recommended": "The cutoff of 420 eV is below the recommended 500 eV."}, "run_times": ["a stretch of the search, which is many r²SCAN relaxations and elastic bands, in our DFT code, 2 runs (107 atoms): 3,040 to 6,887 s each on 32 vCPUs (AMD EPYC).", "r²SCAN single point, at the higher cutoff and on the finer mesh, in our DFT code, 5 runs (107 atoms): 792 to 993 s each on 16 vCPUs (AMD EPYC).", "r²SCAN single point, at the higher cutoff and on the finer mesh, in our DFT code, 5 runs (107 atoms): 485 to 647 s each on 32 vCPUs (AMD EPYC).", "r²SCAN relaxation and single point of a cell without the pair, in our DFT code, 3 runs (107 to 108 atoms): 448 to 1,021 s each on 16 vCPUs (AMD EPYC).", "r²SCAN relaxation and single point of a cell without the pair, in our DFT code (108 atoms): 644 s on 32 vCPUs (AMD EPYC)."]}